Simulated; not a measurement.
{"formula": "Ba2LaHfO6", "space_group": "C2/m", "property": "lattice thermal conductivity", "of": {"temperature_K": 300}, "method": {"name": "harmonic phonons by finite displacements in r²SCAN", "program": "Our DFT code for the forces and phonopy 4.13 for the interpolation, with our own scripts for the force constants and sums", "known_error": "In our tests of r²SCAN, 11 of 136 crystals with a measured structure had an imaginary mode, and in 7 crystals whose lowest mode was at 20i to 73i cm⁻¹, VASP's lay within 9 cm⁻¹ of it."}, "notes": ["The electrons are smeared by 0.15 eV, which weakens any anomaly that comes from the Fermi surface.", "The k-points can move a metal's low modes far: in our tests a denser mesh raised one by half in one metal, and made a large imaginary one real in another.", "The spectrum is that of this magnetic state, and weak moments that the real metal lacks could hide an instability.", "Wavevectors q are in the reciprocal axes of the conventional cell.", "The values leave out spin–orbit coupling.", "The remaining notes are on the crystal's structure and ground state.", "r²SCAN can give a metal moments that are too large, or that the real one lacks, and can choose the wrong order."], "caution": "The crystal's structure or ground state is in some doubt; see the notes after the results.", "values": {"conductivity_W_per_m_K": null}, "structure": {"cell": {"a": 10.648, "b": 6.147, "c": 6.223, "beta": 124.98}, "sites": [["Ba", "4i", 0.2476, 0, 0.7383], ["La", "2a", 0, 0, 0], ["Hf", "2d", 0, 0.5, 0.5], ["O", "4i", 0.2681, 0, 0.1888], ["O", "8j", 0.0453, 0.2629, 0.3139]], "relaxed_in": "r²SCAN", "starting_structure": "a calculated one from the Alexandria database"}, "ground_state": {"method": "r²SCAN", "program": "our DFT code", "energy_above_hull_meV_per_atom": 127, "magnetic_order": "ferromagnetic", "kind_of_order_is_decided_in_this_method": false}, "notes_on_the_results": {"notes": ["No conductivity was calculated, since the Boltzmann equation needs every phonon to be real.", "There are imaginary modes at 1 of the 6 wavevectors that were calculated. The lowest calculated mode is 33i cm⁻¹ at the zone-boundary point q = (1, 0, 0). It has 56% of its kinetic energy on Ba and 44% on O, and moves the atoms mostly along b. O moves furthest. So in r²SCAN the crystal would distort at 0 K, but that functional can invent such a mode in a magnetic metal. In our test it gave a stable ferromagnet (hcp Co) a mode of about 250i cm⁻¹ in two codes, where PBEsol has a real one at 266 cm⁻¹.", "The remaining notes are on the crystal's structure and ground state.", "The magnetic order is undecided, since the lowest states are too close to rank with confidence.", "The crystal's carriers and moments are those of holes in its anions' p bands. A functional without exact exchange spreads such holes too far, and so can a hybrid on the same symmetric structure. A real crystal would probably trap them, on single anions or in bonds between two, and not be a magnetic metal."]}, "run_times": {"this_property": ["Our DFT code, r²SCAN single point, 112 runs (spin-polarised): from 21 s (10 atoms, 384 k-points) to 3.9 min (20 atoms, 480 k-points) on 16 vCPUs, summing to 2.4 h.", "phonopy, phonon spectrum and thermal properties from given force constants (10 atoms): 2 s on 4 vCPUs (AMD EPYC).", "phonopy, phonon density of states from given force constants (10 atoms): 1 s on 4 vCPUs (AMD EPYC).", "Together these used 38 vCPU-hours."]}}